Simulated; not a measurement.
{"formula": "NaBaP3O9", "space_group": "P2_12_12_1", "property": "point defect", "of": {"defect": "Mg on Na's site"}, "method": {"name": "r²SCAN supercell at one k-point, searched from several starting structures in PBEsol, corrected for its size, and set against HSE06's band edges", "program": "VASP 6.6.1, with our DFT code for the band edges and the permittivity, and pydefect 0.10.1 for the correction"}, "notes": ["Charges from +1 to −1 were calculated, in a supercell of 112 atoms whose images lie 11.5 Å apart. There, at one mean-value k-point, away from Γ, VASP relaxed eleven defect structures with PBEsol, and then, with r²SCAN, the best at each charge that the defect held. A relaxation stops, often at its first step in the second functional, once it is predicted to gain under 4 meV more in the first or 8 meV in the second, and that gain is counted. One that runs out of steps may have up to 50 meV left. The size correction (after Kumagai and Oba) uses a static permittivity of 5.9 to 6.4 by axis.", "This Mg has its usual valence at a charge of +1, so at −1 the last electrons may be trapped on the host's atoms beside it, or lie in its own 3s shell. Only the nearest neighbours are listed, so longer bonds may be left out. HSE06 often makes so wide a gap too narrow, by a few tenths of an eV or, in the widest, by over 2 eV, so levels may lie further from one edge or both than is given, and one just inside the true gap may be missed. The edges' error also passes into the formation energies of charged states, and of those with a shallow or localised carrier.", "The remaining notes are on the crystal's structure and ground state.", "The gap in r²SCAN is typically 20 to 30% too narrow, by our tests."], "caution": "Some of these results are doubtful; see the notes after them.", "structure": {"cell": {"a": 5.773, "b": 11.09, "c": 12.32}, "sites": [["Na", "4a", 0.102, 0.0245, 0.3647], ["Ba", "4a", 0.0965, 0.3925, 0.4176], ["P", "4a", 0.09, 0.2996, 0.6854], ["P", "4a", 0.1022, 0.6512, 0.6438], ["P", "4a", 0.115, 0.9121, 0.6292], ["O", "4a", 0.0106, 0.0611, 0.9275], ["O", "4a", 0.0218, 0.999, 0.5481], ["O", "4a", 0.0846, 0.1805, 0.7593], ["O", "4a", 0.0816, 0.4028, 0.7766], ["O", "4a", 0.1062, 0.7785, 0.58], ["O", "4a", 0.1224, 0.8038, 0.8846], ["O", "4a", 0.1576, 0.062, 0.1807], ["O", "4a", 0.169, 0.3741, 0.1943], ["O", "4a", 0.1845, 0.6931, 0.1271]], "relaxed_in": "r²SCAN", "starting_structure": "a measured one from the Crystallography Open Database"}, "values": {"host_band_gap_eV": 7.45, "stable_charges": [1], "further_charges_may_be_stable": true, "transition_levels": [], "formation_energy_with_fermi_level_at_valence_band_top_eV": {"+1": -3.25}, "formation_energy_with_fermi_level_in_mid_gap_eV": 0.47, "growth_for_these_energies": {"favours_the_defect": "most", "chemical_potentials_from_elements_at_0_K_eV": {"Mg": -4.13, "Na": -2.53}, "in_equilibrium_with": ["elemental P", "solid BaP₂O₆ from the Materials Project", "solid MgP₂O₆ from the Materials Project", "solid BaMgP₂O₇ from the Materials Project"]}}, "ground_state": {"method": "r²SCAN", "program": "our DFT code", "energy_above_hull_meV_per_atom": 0, "magnetic_order": "none"}, "notes_on_the_results": {"notes": ["Aligned by the mean electrostatic potential, HSE06's valence-band top lies 0.85 eV below r²SCAN's, and its conduction-band bottom 0.31 eV above r²SCAN's, whose gap is 6.29 eV with the supercell's settings. Unless it is said below, a deep level stays put while those edges move, so its depth changes by that edge's shift.", "At a charge of +1, it has 6 O at 2.10 to 2.23 Å, where Na had 6 O at 2.32 to 2.55 Å. At a charge of −1, it has 6 O at 1.92 to 2.33 Å, where Na had 6 O at 2.32 to 2.55 Å, and 4 O atoms have moved 0.7 to 0.9 Å off their sites.", "At a charge of −1 the extra electrons spread widely from each of the search's usual starting structures that settled in PBEsol, whose conduction band lies too low. So four distorted starting structures were relaxed again at a k-point where that band lies 0.64 eV higher. The lowest structure that kept those electrons localised was relaxed in r²SCAN at the usual k-point, and kept them there too.", "At a charge of −1, but for the move of the conduction-band bottom to HSE06's, electrons are bound hardly more deeply than in the perfect crystal, if at all, and may lie on the host. So that charge isn't counted. Whether a charge more negative than +1 is stable isn't known, since that turns on an energy that this method can't give.", "These numbers aren't settled, and are only for information. With the Fermi level at the valence-band top, the formation energy came out at 2.92 eV at a charge of 0 and 7.56 eV at −1. Counted from the valence-band top, the runs put the level (+1/−1) at 5.41 eV.", "O₂ is taken as no richer than at 1000 K and 1 bar, and all else is at 0 K. With the Fermi level less than 3.25 eV above the valence-band top its energy is below zero, so it would form until it had pushed the Fermi level back."], "on_the_method": {"known_error": "Twenty donors' levels were 0.15 eV from measured ones on average, but the seven deeper than 0.1 eV were 0.4 off and the worst 1.4; formation energies were 0.5 eV off for Schottky and Frenkel pairs, nearly all in halides, and a like calculation of neutral oxygen vacancies was 0.8 eV off."}}, "run_times": {"this_property": ["Our DFT code, r²SCAN single point (56 atoms, 12 k-points): 51 s on 4 vCPUs (AMD EPYC).", "Our DFT code, HSE06 single point with band energies (56 atoms, 8 k-points, bands at 2 k-points): 4.3 min on 32 vCPUs (AMD EPYC).", "Our DFT code, r²SCAN single point with band energies (56 atoms, 45 k-points, bands at 4 k-points): 24 s on 16 vCPUs (AMD EPYC).", "Our DFT code, r²SCAN DFPT Γ-point phonons, permittivity and Born charges with their ground state (56 atoms, 12 k-points, further k-points of its own for the field's response): 4.7 min on 16 vCPUs (AMD EPYC).", "pydefect, finite-size charge corrections, 11 runs: 2 to 4 s each on 4 vCPUs (AMD EPYC), summing to 30 s.", "Its runs, timed or not, include those on the perfect crystal, and any on an element, but not those behind its hull of competing phases."]}}